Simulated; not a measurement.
{"formula": "Ru2SeS3", "space_group": "P2_1", "property": "spin–orbit splittings at the band edges", "method": {"name": "r²SCAN with spin–orbit coupling", "program": "dft", "known_error": "In our tests on 11 semiconductors with no atom heavier than tellurium, r²SCAN's split-off energies were typically 5% under the measured ones (in Carrier and Wei, arXiv:cond-mat/0403409), while its gaps are usually too narrow, and its spin splittings have had only one test against measurement (Sakano et al., arXiv:1205.3005)."}, "notes": ["The bands, and so the gap, were made self-consistent with spin–orbit coupling, with no atom moved.", "Coordinates of k are in the reciprocal axes of the conventional cell."], "caution": "Some of these results are doubtful; see the notes after them.", "structure": {"cell": {"a": 5.72, "b": 5.721, "c": 5.724, "beta": 90.69}, "sites": [["Ru", "2a", -0.0001, 0, 0.2594], ["Ru", "2a", 0.4925, 0.5082, 0.2515], ["Se", "2a", 0.1172, 0.8889, 0.8667], ["S", "2a", 0.1155, 0.6205, 0.3681], ["S", "2a", 0.3869, 0.1188, 0.3642], ["S", "2a", 0.3878, 0.3928, 0.8591]], "relaxed_in": "r²SCAN", "starting_structure": "a calculated one from the Materials Project"}, "values": {"r²SCAN_gap_without_the_coupling_eV": 0.71, "r²SCAN_gap_with_the_coupling_eV": 0.69, "valence_top_at": "near k = (0.46, 0, 0)", "conduction_bottom_at": "Γ", "valence_spin_splitting_meV": 14, "valence_spin_splitting_coefficient_α_eV_Å": 0.22, "conduction_spin_splitting_meV": 0, "conduction_spin_splitting_coefficient_α_eV_Å": "under 0.05"}, "ground_state": {"method": "r²SCAN", "program": "dft", "energy_above_hull_meV_per_atom": 25, "magnetic_order": "none"}, "notes_on_the_results": {"notes": ["r²SCAN's gap with the coupling, 0.69 eV, is well under HSE06's with spin–orbit coupling, 1.48, which can make the spin splittings many times too large.", "Without the coupling, neither edge is a threefold level that lies clear of the other bands, so no split-off energy is given.", "Spins at the valence edge: the band's two branches lie 14 meV apart. The edge lies 0.046 Å⁻¹ from the zone-boundary point k = (0.5, 0, 0), where time reversal makes them meet, and 7.5 meV higher than the band there. Near that point they part by 2αk, with a linear coefficient α of 0.22 eV Å roughly along [3 0 −1] and next to nothing across it. The spins keep mostly to one axis, roughly along [1 0 0]. Their component along it makes up 96% of their squared length, with each direction of k weighted by its splitting squared. Rashba's pattern makes up 10% of the spins' squared length, with the same weights.", "Spins at the conduction edge: the band's two branches lie within 1 meV of each other. Near Γ they have no splitting that is linear in k, or one with a coefficient under 0.05 eV Å. The fit gives about 0.018, which is too small to be resolved here.", "The remaining notes are on the crystal's structure and ground state.", "At its size, the gap in r²SCAN is typically 20 to 40% too narrow, by our tests, and can be under half the real one."]}, "run_times": {"this_property": ["r²SCAN+SOC single point with band energies (12 atoms, 90 k-points, with a search for the band edges over many further k-points): 48 s on 16 vCPUs (AMD EPYC)."]}}